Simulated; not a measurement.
{"material": "amorphous Hf₈₅Zr₁₅ oxide", "nominal_atomic_percent": {"Hf": 28.33, "O": 66.67, "Zr": 5.0}, "how_its_cells_were_made": "The learned potential PET-MAD-S 1.6 cooled 6 melts of about 99 atoms (starting temperature 4200 to 4400 K) at 93 to 97 K/ps, with its pressure corrected to DFT's, to 45% of their starting temperature, and then to 300 K in a few ps. VASP, in r²SCAN+rVV10 without spin, then relaxed each glass's atoms and volume at 0 K. Springs kept the hot anions from pairing. So fast a quench leaves more disorder than a real glass has, and the composition may really crystallise or unmix.", "cell": "Number 5 of 6. One cell's values scatter about the glass's.", "atoms_in_the_cell": {"Hf": 28, "O": 66, "Zr": 5}, "structure": {"method": "A learned potential's quench, last relaxed in r²SCAN+rVV10 by our DFT code.", "cubic_cell_side_angstrom": 10.582, "positions_angstrom": {"Hf": [[5.67, 0.55, 0.04], [7.82, 7.67, 6.49], [8.12, 9.5, 1.73], [8.93, 4.8, 6.88], [4.0, 2.69, 6.76], [0.57, 2.0, 7.05], [1.61, 5.4, 7.01], [0.0, 7.72, 9.66], [8.4, 2.14, 5.15], [2.99, 0.93, 1.99], [1.81, 3.37, 4.34], [8.54, 2.36, 1.88], [5.9, 8.02, 3.78], [6.02, 10.12, 7.45], [10.35, 9.69, 6.79], [10.47, 7.5, 4.34], [5.38, 3.18, 2.95], [10.08, 4.01, 9.86], [0.21, 0.14, 3.52], [2.89, 8.33, 1.63], [5.73, 7.83, 9.79], [5.69, 0.45, 4.57], [2.93, 8.42, 5.28], [3.12, 5.97, 9.91], [3.44, 5.79, 3.43], [6.05, 4.59, 9.23], [2.87, 10.07, 8.49], [0.74, 5.67, 1.62]], "O": [[9.76, 0.51, 8.26], [9.15, 2.73, 7.04], [7.11, 3.91, 1.8], [10.08, 0.84, 5.55], [9.44, 6.35, 5.74], [2.86, 5.96, 1.45], [4.29, 4.29, 10.29], [5.43, 5.1, 3.56], [9.72, 4.06, 1.35], [1.24, 9.5, 9.54], [9.64, 6.11, 0.02], [6.74, 8.3, 8.13], [3.38, 3.66, 2.95], [1.44, 4.51, 10.55], [3.73, 7.84, 10.36], [10.47, 5.12, 8.16], [4.32, 6.92, 5.05], [2.81, 4.13, 8.12], [1.31, 5.09, 3.46], [0.73, 2.57, 8.95], [7.24, 0.98, 6.38], [1.7, 9.92, 2.29], [1.43, 7.02, 5.87], [5.47, 3.97, 7.37], [3.38, 1.55, 8.53], [9.65, 2.28, 3.57], [1.49, 0.13, 7.2], [6.79, 6.16, 10.49], [7.4, 7.51, 2.29], [0.48, 3.92, 5.96], [7.74, 4.05, 5.33], [4.83, 6.22, 8.77], [6.82, 9.82, 3.34], [4.29, 9.5, 4.23], [9.75, 6.37, 2.76], [4.82, 9.9, 9.12], [9.72, 9.02, 3.05], [9.63, 8.16, 7.91], [7.24, 0.88, 1.23], [9.74, 0.57, 1.71], [2.27, 2.15, 5.93], [1.13, 7.5, 0.78], [1.67, 1.42, 0.43], [4.68, 0.73, 6.45], [3.47, 8.81, 7.14], [9.13, 8.82, 5.46], [6.53, 9.15, 0.47], [8.17, 4.08, 8.94], [9.16, 2.11, 10.32], [4.54, 1.31, 3.23], [7.12, 0.2, 9.01], [7.07, 1.92, 3.62], [1.0, 9.37, 4.98], [6.95, 6.73, 4.92], [6.38, 9.11, 5.74], [2.07, 7.51, 3.45], [4.04, 10.03, 1.13], [4.53, 7.43, 2.47], [1.7, 6.73, 8.67], [6.23, 2.46, 9.53], [9.46, 9.2, 0.05], [7.23, 5.81, 7.28], [4.26, 1.98, 0.71], [5.21, 3.0, 5.05], [1.63, 1.61, 3.39], [3.11, 4.62, 5.49]], "Zr": [[5.89, 5.05, 5.61], [10.52, 0.4, 10.33], [7.98, 1.9, 8.59], [8.08, 5.81, 1.53], [2.79, 2.87, 9.94]]}}, "density": {"method": "The volume that VASP's r²SCAN+rVV10 gave after the learned potential's quench.", "known_error": "It was 4% from the measured density (root mean square) in 45 oxide glasses and dense films.", "g_per_cm3": 9.12}, "thermal_conductivity": {"method": "Calculated by the harmonic theory of Allen and Feldman, in r²SCAN+rVV10 without spin, by our plane-wave PAW DFT code. That relaxed the cell's atoms again at its volume, to 0.003 eV/Å, and found its force constants by perturbation theory, at 500 eV and Γ. They were interpolated to 4×4×4 wavevectors, with the long-ranged forces of the Born charges. A mode's diffusivity sums its couplings to the others by the heat flux, and we gave that sum's delta function a Gaussian's standard deviation of 1.2 meV, which is four spacings of the lower half of the modes. The modes have Bose–Einstein statistics, and the structure is frozen at every temperature. Anharmonicity, the long free paths of sound waves, any electrons' heat and a film's interfaces are left out.", "known_error": "It usually reads low, and it failed its check on films. For about 55 bulk oxide glasses at room temperature, it gave a median 0.8 of the measured value, and 0.65 to 1.1 for eight in ten. About a quarter of those were measured as diffusivities, which we multiplied by our own heat capacities. For 19 oxide and nitride films the median was 0.8 too, but that range was 0.5 to 1.6, and it predicted the changes between one laboratory's films no better than assuming none. In–Zn and In–Ga–Zn oxides read 0.45 to 0.75, and no oxide of Hf or Zr could be checked. Other temperatures are nearly unchecked, and the cold values can be much lower still, as Si₃N₄'s was at 100 K.", "at_300_k_w_per_m_k": 0.892, "along_x_y_and_z_at_300_k_w_per_m_k": [0.869, 0.942, 0.866], "by_temperature_w_per_m_k": {"100 K": 0.419, "150 K": 0.591, "200 K": 0.725, "250 K": 0.822, "300 K": 0.892, "400 K": 0.979, "500 K": 1.03, "600 K": 1.06}}, "dielectric_response": {"method": "Perturbation theory in r²SCAN+rVV10 by our DFT code, on a shifted 2×2×2 mesh, with the ions' part from the harmonic modes at Γ. One soft mode can dominate that part in a cell.", "known_error": "These weren't themselves checked against measurements. In 356 oxide cells both constants were a median 2% above those of a method in VASP, whose static constant erred by about 25% against measured oxides. That one was 1.6 to 1.8 times too high for five of nine films with much La or Zr, and only 0.4 to 0.6 of the four highest measured constants, those of Nb₂O₅, SrTa₂O₆, LaLuO₃ and a bismuth borate.", "electronic_dielectric_constant": 4.56, "static_dielectric_constant": 21.4, "mean_born_charges_e": {"Hf": 5.05, "O": -2.53, "Zr": 5.08}}, "run_times": ["r²SCAN+rVV10 relaxation, perturbation theory with a field and Allen–Feldman sums in our DFT code (99 atoms): 822 s on 16 vCPUs (AMD EPYC)."]}